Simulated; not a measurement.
{"formula": "C34H22S4", "space_group": "C2/m", "property": "effective masses", "method": {"name": "r²SCAN+rVV10 without spin–orbit coupling or phonons, as the bare bands' conductivity masses, averaged over each edge's carriers at 300 K", "program": "The DFT code and BoltzTraP2 26.3.1", "known_error": "We have no test on crystals of molecules or on bands as narrow as its electrons', whose masses depend strongly on the functional, and whose real carriers often hop as small polarons."}, "notes": ["A carrier's mass is the harmonic mean over directions.", "The distance to the next band is the least at one k-point, among the states within 0.1 eV of the edge.", "Coordinates of k are in the reciprocal axes of the conventional cell."], "caution": "The crystal's structure or ground state is in some doubt; see the notes after the results.", "structure": {"cell": {"a": 10.385, "b": 20.991, "c": 6.042, "beta": 100.13}, "sites": [["C", "4g", 0, 0.1089, 0], ["C", "4g", 0, 0.2421, 0], ["C", "4g", 0, 0.3132, 0], ["C", "8j", 0.073, 0.3432, 0.1887], ["C", "8j", 0.0688, 0.142, 0.8588], ["C", "8j", 0.0694, 0.2082, 0.8603], ["C", "8j", 0.1419, 0.3125, 0.3815], ["C", "8j", 0.1831, 0.4185, 0.4921], ["C", "8j", 0.201, 0.3533, 0.5464], ["C", "8j", 0.2323, 0.467, 0.6427], ["H", "4g", 0, 0.0573, 0], ["H", "8j", 0.1226, 0.1165, 0.7482], ["H", "8j", 0.1241, 0.2342, 0.7525], ["H", "8j", 0.1435, 0.2612, 0.3952], ["H", "8j", 0.2186, 0.0532, 0.1994], ["H", "8j", 0.256, 0.3387, 0.7079], ["S", "8j", 0.0904, 0.4256, 0.2232]], "relaxed_in": "r²SCAN+rVV10", "starting_structure": "a measured one from the Crystallography Open Database"}, "values": {"electron_mass_mₑ": 3.2, "electron_masses_by_direction_mₑ": {"along c": 1.3, "along b": 8.8, "normal to the bc plane": 36}, "electron_density_of_states_mass_mₑ": 3.5, "effective_density_of_conduction_states_at_300_K_per_cm3": 1.7e+20, "conduction_bottom_at": "zone-boundary point k = (0, 0, 0.5)", "distance_to_the_next_conduction_band_eV": 0.45, "hole_mass_mₑ": 2.0, "hole_masses_by_direction_mₑ": {"at 2° from c": 0.89, "along b": 3.5, "at 2° from the normal to the bc plane": 14}, "hole_density_of_states_mass_mₑ": 2.3, "effective_density_of_valence_states_at_300_K_per_cm3": 8.8e+19, "valence_top_at": "zone-boundary point k = (0, 0, 0.5)", "distance_to_the_next_valence_band_eV": 0.58}, "ground_state": {"method": "r²SCAN+rVV10", "program": "dft", "energy_above_hull_meV_per_atom": 201, "magnetic_order": "none"}, "notes_on_the_results": {"notes": ["The remaining notes are on the crystal's structure and ground state.", "In our tests on crystals of molecules, so narrow a gap in r²SCAN+rVV10 was typically 25 to 40% narrower than HSE06's, which may itself be too narrow."]}, "run_times": {"this_property": ["r²SCAN+rVV10 single point with band energies, 5 runs (60 atoms, 16 k-points): from 17 s (bands at 36 k-points) to 44 s (bands at 320 k-points) on 16 vCPUs (AMD EPYC), summing to 2.6 min.", "BoltzTraP2, band interpolation and Boltzmann transport (60 atoms, 3 bands, 327 irreducible k-points): 3 s on 4 vCPUs (AMD EPYC).", "Together these used 42 vCPU-minutes."]}}